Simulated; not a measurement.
{"formula": "MgZn4", "space_group": "Cmcm", "property": "Bader charges", "method": {"name": "r²SCAN, with Bader's analysis of the density", "program": "our DFT code", "known_error": "In our tests on over 100 crystals, our DFT code's and VASP's mean charges of an element differed by 0.01 e in the median, and by about 0.3 e at most, in perchlorates, where our DFT code's match a calculation with all the electrons."}, "notes": ["Sites are numbered by element in the order of the structure's list, and are given only where an element's atoms differ by 0.05 e or more.", "A Bader charge is not an oxidation state: in a salt it's usually smaller, and in an alloy it also counts how the atoms share the space.", "Our own script averages the atoms' charges, and gives any maximum of the density on a bond between two like atoms of a non-metal or metalloid to those atoms.", "Electrons between the atoms, as in an electride, count as an atom's unless the density has a maximum there."], "values": {"mean_charges_e": {"Mg": 1.59, "Zn": -0.4}, "charges_of_unlike_sites_e": {"Zn1": -0.5, "Zn2": -0.34, "Zn3": -0.38}, "mean_basin_volumes_Å3": {"Mg": 6.1, "Zn": 18.0}}, "structure": {"cell": {"a": 4.244, "b": 12.749, "c": 5.769}, "sites": [["Mg", "4c", 0, 0.4018, 0.25], ["Zn", "4a", 0, 0, 0], ["Zn", "4c", 0, 0.6232, 0.25], ["Zn", "8f", 0, 0.1971, 0.0069]], "relaxed_in": "r²SCAN", "starting_structure": "a calculated one from the Alexandria database"}, "ground_state": {"method": "r²SCAN", "program": "our DFT code", "energy_above_hull_meV_per_atom": 80, "magnetic_order": "none"}, "run_times": {"this_property": ["Our DFT code, r²SCAN single point with Bader charges (10 atoms, 576 k-points): 27 s on 4 vCPUs (AMD EPYC)."]}}